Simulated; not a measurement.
{"formula": "SrMg2Zn", "space_group": "Cmcm", "property": "Bader charges", "method": {"name": "r²SCAN, with Bader's analysis of the density", "program": "our DFT code", "known_error": "In our tests on over 100 crystals, our DFT code's and VASP's mean charges of an element differed by 0.01 e in the median, and by about 0.3 e at most, in perchlorates, where our DFT code's match a calculation with all the electrons."}, "notes": ["A Bader charge is not an oxidation state: in a salt it's usually smaller, and in an alloy it also counts how the atoms share the space.", "Our own script averages the atoms' charges, and gives any maximum of the density on a bond between two like atoms of a non-metal or metalloid to those atoms.", "Electrons between the atoms, as in an electride, count as an atom's unless the density has a maximum there."], "structure": {"cell": {"a": 4.521, "b": 11.472, "c": 8.254}, "sites": [["Sr", "4c", 0, 0.0503, 0.25], ["Mg", "8f", 0, 0.3373, 0.059], ["Zn", "4c", 0, 0.7661, 0.25]], "relaxed_in": "r²SCAN", "starting_structure": "a calculated one from the Alexandria database"}, "values": {"mean_charges_e": {"Sr": 1.25, "Mg": 0.77, "Zn": -2.79}, "mean_basin_volumes_Å3": {"Sr": 23.1, "Mg": 18.2, "Zn": 47.6}}, "ground_state": {"method": "r²SCAN", "program": "our DFT code", "energy_above_hull_meV_per_atom": 0, "magnetic_order": "none"}, "run_times": {"this_property": ["Our DFT code, r²SCAN single point with Bader charges (8 atoms, 480 k-points): 25 s on 4 vCPUs (AMD EPYC)."]}}